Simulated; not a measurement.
{"formula": "KNbO3", "space_group": "Amm2", "property": "Seebeck coefficient against doping and temperature", "of": {"carriers": "electrons"}, "method": {"name": "Boltzmann equation at a constant relaxation time, on r²SCAN's bands with spin–orbit coupling", "program": "The DFT code and BoltzTraP2 26.3.1", "known_error": "In our only tests with gaps over 1 eV in r²SCAN, on three oxides and TiCoSb, whose gaps reach 2.2 eV, it fell short of all 14 measured coefficients, typically by a third."}, "notes": ["BoltzTraP2 interpolated the bands from 392 k-points that symmetry leaves distinct, and misses further points near the edges by about 1 meV.", "Each mass is that of one parabolic band with as many electrons and the same conductivity or Seebeck coefficient.", "The values without an axis are for grains of all orientations side by side.", "While one sign of carrier conducts, the coefficient depends on how the relaxation time changes with energy, and not on its length. The second set of values has scattering in proportion to the density of states, which in doped crystals missed measurements by more, nearly always falling short, and sometimes had the wrong sign.", "Doping only moves the Fermi level in the static crystal's bands, which is crude at 10²¹ per cm³. Phonon drag and polarons are left out, and whether the crystal can be so doped or so heated isn't calculated.", "The remaining notes are on the crystal's structure and ground state.", "The gap in r²SCAN is typically 20 to 30% too narrow, by our tests."], "values": {"net_doping_per_cm3": [1e+18, 1e+19, 1e+20, 1e+21], "seebeck_coefficient_microvolt_per_K": {"300 K": [-433, -242, -96, -65], "600 K": [-560, -366, -199, -113], "900 K": [-663, -467, -285, -154]}, "seebeck_coefficient_with_scattering_by_density_of_states_microvolt_per_K": {"300 K": [-370, -182, -37, -22], "600 K": [-465, -269, -94, -33], "900 K": [-535, -338, -154, -57]}, "seebeck_coefficient_by_axis_microvolt_per_K": {"a": {"300 K": [-436, -244, -95, -57], "600 K": [-553, -358, -187, -99], "900 K": [-644, -448, -265, -136]}, "b": {"300 K": [-432, -241, -102, -74], "600 K": [-578, -384, -223, -126], "900 K": [-691, -495, -312, -168]}, "c": {"300 K": [-428, -237, -93, -70], "600 K": [-561, -367, -204, -122], "900 K": [-673, -477, -297, -166]}}, "conductivity_over_relaxation_time_1e18_per_ohm_m_s": {"300 K": [0.047, 0.46, 4.0, 29], "600 K": [0.04, 0.39, 3.6, 29], "900 K": [0.034, 0.34, 3.3, 28]}, "conductivity_over_relaxation_time_by_axis_1e18_per_ohm_m_s": {"a": {"300 K": [0.075, 0.74, 6.7, 39], "600 K": [0.063, 0.63, 5.7, 38], "900 K": [0.051, 0.51, 4.8, 36]}, "b": {"300 K": [0.028, 0.28, 2.4, 24], "600 K": [0.025, 0.25, 2.4, 24], "900 K": [0.024, 0.24, 2.4, 24]}, "c": {"300 K": [0.037, 0.36, 3.0, 24], "600 K": [0.031, 0.3, 2.8, 24], "900 K": [0.027, 0.27, 2.6, 24]}}, "fermi_level_above_the_conduction_band_bottom_eV": {"300 K": [-0.06, 0.0, 0.11, 0.3], "600 K": [-0.2, -0.07, 0.07, 0.29], "900 K": [-0.36, -0.18, 0.01, 0.26]}, "conductivity_mass_in_electron_masses": {"300 K": [0.6, 0.61, 0.7, 0.98], "600 K": [0.71, 0.72, 0.78, 0.98], "900 K": [0.82, 0.83, 0.86, 1.0]}, "seebeck_mass_in_electron_masses": {"300 K": [0.62, 0.63, 0.74, 2.2], "600 K": [0.84, 0.86, 1.0, 2.1], "900 K": [1.2, 1.3, 1.4, 2.1]}, "highest_power_factor_over_relaxation_time_1e10_W_per_m_K2_s": {"300 K": 12, "600 K": 37, "900 K": 67}, "doping_at_that_power_factor_per_cm3": {"300 K": 1e+21, "600 K": 1e+21, "900 K": 1e+21}, "seebeck_coefficient_at_that_power_factor_microvolt_per_K": {"300 K": -65, "600 K": -113, "900 K": -154}, "with_a_coefficient_of_at_least_100_microvolt_per_K": {"highest_power_factor_over_relaxation_time_1e10_W_per_m_K2_s": {"300 K": 3.7}, "doping_at_that_power_factor_per_cm3": {"300 K": 9e+19}, "seebeck_coefficient_at_that_power_factor_microvolt_per_K": {"300 K": -101}}, "gap_of_these_bands_eV": 2.49}, "structure": {"cell": {"a": 3.966, "b": 5.716, "c": 5.742}, "sites": [["K", "2a", 0, 0, 0], ["Nb", "2b", 0.5, 0, 0.4854], ["O", "2a", 0, 0, 0.5226], ["O", "4e", 0.5, 0.2463, 0.2703]], "relaxed_in": "r²SCAN", "starting_structure": "a measured one from the Crystallography Open Database"}, "ground_state": {"method": "r²SCAN", "program": "dft", "energy_above_hull_meV_per_atom": 0, "magnetic_order": "none"}, "notes_on_the_results": {"notes": ["The bands have a gap of 2.49 eV, against a gap of 2.50 eV without spin–orbit coupling.", "Within 0.3 eV of their bottom, the conduction bands have minima at Γ (one valley) and at a point near k = (0.08, 0, 0) (2 valleys, in one spin–orbit branch, 0.28 eV higher). Here k is in the reciprocal axes of the conventional cell. Valleys with a barrier of under 15 meV between them count as one. Where the coupling parts the spins, a valley that is named for a point may lie beside it.", "The highest power factor is sought among the dopings of 10¹⁷ to 10²¹ per cm³ that give the coefficient the carriers' own sign, and leave the Fermi level within 0.5 eV of the gap. At 300, 600 and 900 K it is still rising at one of those limits. At 300 K its coefficient is under 100 μV/K in size, so the carriers' own conduction of heat would leave a poor thermoelectric."]}, "run_times": {"this_property": ["r²SCAN+SOC single point with band energies, 2 runs (5 atoms, 128 k-points): 8 s (bands at 111 k-points) and 14 s (bands at 279 k-points) on 16 vCPUs (AMD EPYC).", "r²SCAN+SOC single point with band energies (5 atoms, 128 k-points, bands at 42 k-points): 12 s on 4 vCPUs (AMD EPYC).", "BoltzTraP2, band interpolation and Boltzmann transport (5 atoms, 12 bands, 392 irreducible k-points): 15 s on 4 vCPUs (AMD EPYC).", "BoltzTraP2, band interpolation and search for valleys (5 atoms, 12 bands, 392 irreducible k-points): 8 s on 4 vCPUs (AMD EPYC).", "Together these used 8.2 vCPU-minutes."]}}